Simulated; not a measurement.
{"material": "Al0.75Sc0.25N with Ca on 2.08% of the cation sites and Zr on 2.08% of the cation sites, stress-free", "wanted": "its permittivity, stiffness and piezoelectric constants", "series": ["Al0.75Sc0.25N with 1 X on cation sites and 1 Zr on cation sites, in a cell of 48 formula units, stress-free: the element X changes", "Al0.75Sc0.25N with 1 Ca on cation sites and 1 X on cation sites, in a cell of 48 formula units, stress-free: the element X changes", "Al0.75Sc0.25N with n Ca on cation sites and n Zr on cation sites, in a cell of 48 formula units, stress-free: the number n changes"], "method": "Plane-wave PAW DFT in our DFT code, at 0 K, in a neutral periodic cell of 48 formula units, Al34Sc12ZrCaN48, with a smooth cutoff centred at 570 eV (510 in HSE06). Structures were searched with the learned potential PET-MAD, and relaxed on the forces of r²SCAN+rVV10. The cations are in one fixed quasi-random arrangement. The cell's a and c are relaxed, and it keeps its hexagonal shape. Values in r²SCAN, PBEsol, LDA and HSE06 are each relaxed again in that functional, on its own lattice. Gaps are between the last filled and the first empty level on four k-points that include Γ, after a search for lower electronic states. Optical permittivities and Born charges are by perturbation theory, on k-points that our DFT code refines. The ions' harmonic response, the stiffness and the Berry phases are by finite differences on the k-point (¼, ¼, ¼), and in HSE06 on those four points.", "definitions": "Permittivities are relative and at fixed strain, stiffnesses are at fixed field, and piezoelectric constants are the proper ones. All are those of one domain, with no part from moving walls, hopping defects or a change of phase. Axis 3 is c, from a cation to the anion that it bonds along c, and the tensors are averaged about it. d33f = e33/C33 and e31f = e31 − e33·C13/C33 are a clamped film's, kt² = e33²/(e33² + ε₀·ε33·C33), and the sound speed is the longitudinal one at open circuit. The effective polar frequency is that at which one vibration with all the Born charges' strength would give the ions' part of the permittivity. The shifts are means along axis 3, for a field or a strain along it, and linearity is tested only there. Coordinations are Hoppe's effective ones.", "known_errors": ["Mean errors of r²SCAN+rVV10 against measurements at room temperature, with marks that were set beforehand: undoped wurtzites' stiffness, 5% on 15 values (mark 10%); undoped wurtzites' piezoelectric constants, 17% on 6 values (mark 20%); undoped wurtzites' static permittivity, 8% on 5 values (mark 15%); AlScN's stiffness, 5% on 14 values (mark 10%) and 8% on 6 changes with doping (mark 50%); AlScN's piezoelectric constants e, 10% on 11 values (mark 20%) and 22% on 2 changes with doping (mark 50%); AlScN's piezoelectric constants d, 13% on 7 values (mark 30%); d33 in wurtzite alloys other than AlScN, 57% on 4 values (mark 30%), which misses; their gain in d33, 37% on 6 changes with doping (mark 50%); AlN alloys' coupling, 36% on 7 values (mark 30%) and 65% on 2 changes with doping (mark 50%), which misses; AlN alloys' sound speed, 6% on 5 values (mark 7%) and 20% on 3 changes with doping (mark 50%); AlN alloys' static permittivity, 19% on 8 values (mark 20%); wurtzites' optical permittivity, 12% on 11 values (mark 10%) and 37% on 5 changes with doping (mark 50%), which misses.", "For AlN and its alloys alone, the sizes were off by these amounts: static permittivity −35 to +15% (9 values); constants e −13 to +24% (14 values); constants d −22 to +28% (9 values); coupling −4 to +94% (7 values); stiffness −16 to +14% (19 values); optical permittivity −6 to −3% (3 values).", "Most alloys' measured values are films' or resonators', and laboratories differ by up to about half, so that error may not all be the method's. Strained films, GaN's piezoelectric constants and hosts other than AlN, GaN and ZnO weren't checked against measurements.", "Against denser k-meshes, in three alloys, the semilocal permittivities, stiffnesses and e33 moved by 0.2% at most, and the shears' e by under 2%.", "In 8 polar cells VASP, along our DFT code's patterns of shifts, differed on average by 12.6% in the ions' part of ε33, 1.2% in e33 and 0.3% in C33.", "In 12 nitride alloys, the standard deviation between two or three quasi-random arrangements was 0 to 8% in e33, 1 to 12% in d33f and 0 to 5% in ε33."], "phases": {"wurtzite": {"static_permittivity_33": {"r²SCAN+rVV10": 12.41, "r²SCAN": 12.44, "PBEsol": 13.3, "LDA": 13.08, "HSE06": 12.3}, "static_permittivity_11": {"r²SCAN+rVV10": 9.34, "r²SCAN": 9.38, "PBEsol": 9.89, "LDA": 9.7, "HSE06": 9.16}, "optical_permittivity_33": {"r²SCAN+rVV10": 5.11, "r²SCAN": 5.09, "PBEsol": 5.59, "LDA": 5.53, "HSE06": 4.87}, "optical_permittivity_11": {"r²SCAN+rVV10": 4.9, "r²SCAN": 4.88, "PBEsol": 5.33, "LDA": 5.28, "HSE06": 4.69}, "e33_C_per_m2": {"r²SCAN+rVV10": 2.22, "r²SCAN": 2.15, "PBEsol": 2.35, "LDA": 2.48, "HSE06": 2.24}, "e31_C_per_m2": {"r²SCAN+rVV10": -0.7, "r²SCAN": -0.67, "PBEsol": -0.72, "LDA": -0.76, "HSE06": -0.69}, "e15_C_per_m2": {"r²SCAN+rVV10": -0.3, "r²SCAN": -0.28, "PBEsol": -0.3, "LDA": -0.32, "HSE06": -0.29}, "d33_pm_per_V": {"r²SCAN+rVV10": 15.4, "r²SCAN": 14.5, "PBEsol": 19.3, "LDA": 20.4, "HSE06": 15.6}, "d31_pm_per_V": {"r²SCAN+rVV10": -5.8, "r²SCAN": -5.4, "PBEsol": -7.2, "LDA": -7.6, "HSE06": -5.8}, "d15_pm_per_V": {"r²SCAN+rVV10": -3.0, "r²SCAN": -2.8, "PBEsol": -3.3, "LDA": -3.3, "HSE06": -2.8}, "d33f_pm_per_V": {"r²SCAN+rVV10": 9.17, "r²SCAN": 8.82, "PBEsol": 10.84, "LDA": 11.11, "HSE06": 9.35}, "e31f_C_per_m2": {"r²SCAN+rVV10": -1.88, "r²SCAN": -1.78, "PBEsol": -2.1, "LDA": -2.27, "HSE06": -1.89}, "thickness_coupling_kt2_percent": {"r²SCAN+rVV10": 15.6, "r²SCAN": 14.7, "PBEsol": 17.8, "LDA": 19.2, "HSE06": 16.1}, "C33_GPa": {"r²SCAN+rVV10": 242, "r²SCAN": 243, "PBEsol": 217, "LDA": 223, "HSE06": 240}, "C11_GPa": {"r²SCAN+rVV10": 316, "r²SCAN": 315, "PBEsol": 298, "LDA": 312, "HSE06": 318}, "C12_GPa": {"r²SCAN+rVV10": 146, "r²SCAN": 143, "PBEsol": 143, "LDA": 153, "HSE06": 145}, "C13_GPa": {"r²SCAN+rVV10": 129, "r²SCAN": 126, "PBEsol": 127, "LDA": 136, "HSE06": 129}, "C44_GPa": {"r²SCAN+rVV10": 100, "r²SCAN": 100, "PBEsol": 94, "LDA": 98, "HSE06": 102}, "sound_speed_along_c_km_per_s": {"r²SCAN+rVV10": 9.16, "r²SCAN": 9.16, "PBEsol": 8.8, "LDA": 8.88, "HSE06": 9.14}, "gap_eV": {"r²SCAN+rVV10": 3.75, "r²SCAN": 3.76, "PBEsol": 3.3, "LDA": 3.27, "HSE06": 4.7}, "lattice_constants_A": {"r²SCAN+rVV10": [3.244, 5.022], "r²SCAN": [3.247, 5.035], "PBEsol": [3.25, 5.01], "LDA": [3.226, 4.96], "HSE06": [3.245, 5.019]}, "what_explains_them_in_r²SCAN+rVV10": {"c_over_a": 1.548, "mean_u": 0.3918, "least_and_most_buckling_of_a_column_A": [0.33, 0.64], "volume_per_cation_site_A3": 22.88, "density_g_per_cm3": 3.418, "by_element": {"Al": {"coordination": 4.0, "bond_A": 1.904, "bader_charge_e": 2.49, "born_charge_11_33_e": [2.62, 2.72], "shift_against_N_pm_per_MV_per_cm": 0.25, "shift_against_N_pm_per_percent_of_strain": 0.99}, "Sc": {"coordination": 4.0, "bond_A": 2.077, "bader_charge_e": 1.88, "born_charge_11_33_e": [3.0, 3.28], "shift_against_N_pm_per_MV_per_cm": 0.44, "shift_against_N_pm_per_percent_of_strain": 2.16}, "Ca": {"coordination": 4.0, "bond_A": 2.236, "bader_charge_e": 1.42, "born_charge_11_33_e": [2.17, 2.17], "shift_against_N_pm_per_MV_per_cm": 0.32, "shift_against_N_pm_per_percent_of_strain": 2.22}, "Zr": {"coordination": 4.0, "bond_A": 2.075, "bader_charge_e": 2.32, "born_charge_11_33_e": [3.97, 4.38], "shift_against_N_pm_per_MV_per_cm": 0.48, "shift_against_N_pm_per_percent_of_strain": 1.7}, "N": {"coordination": 3.8, "bond_A": 1.937, "bader_charge_e": -2.32, "born_charge_11_33_e": [-2.73, -2.88]}}, "largest_shear_stress_that_the_held_shape_leaves_GPa": 0.5, "effective_polar_frequency_11_33_per_cm": [613, 503], "ions'_part_of_the_permittivity_33": {"linear": 7.3, "between fields of ±1 MV/cm": 7.29}, "with_the_ions_clamped": {"e33_C_per_m2": -0.51, "C33_GPa": 378}, "ions'_part_of_e33_C_per_m2": {"linear": 2.73, "between strains of ±0.5%": 2.73}}}}, "changes": {"from": "AlN with Sc on 25% of the cation sites, stress-free", "the wurtzite phase's static permittivity along c": {"r²SCAN+rVV10": 0.44, "r²SCAN": 0.46, "PBEsol": 0.5, "LDA": 0.5, "HSE06": 0.44, "methods_agree_on_the_sign": "yes"}, "the wurtzite phase's e33, in C/m²": {"r²SCAN+rVV10": -0.03, "r²SCAN": -0.02, "PBEsol": -0.01, "LDA": -0.01, "HSE06": -0.03, "methods_agree_on_the_sign": "too close to tell"}, "the wurtzite phase's d33 with its plane clamped, in pm/V": {"r²SCAN+rVV10": 0.11, "r²SCAN": 0.16, "PBEsol": 0.29, "LDA": 0.27, "HSE06": 0.15, "methods_agree_on_the_sign": "yes"}, "the wurtzite phase's thickness coupling kt², in %": {"r²SCAN+rVV10": -0.5, "r²SCAN": -0.3, "PBEsol": -0.2, "LDA": -0.3, "HSE06": -0.5, "methods_agree_on_the_sign": "yes"}, "the wurtzite phase's C33, in GPa": {"r²SCAN+rVV10": -6, "r²SCAN": -8, "PBEsol": -7, "LDA": -7, "HSE06": -6, "methods_agree_on_the_sign": "yes"}}, "r²SCAN+rVV10_structure_of_the_wurtzite_phase": {"cell_A": [[9.731, 0.0, 0.0], [0.0, 11.236, 0.0], [0.0, 0.0, 10.044]], "fractional_positions": {"Al": "0.9986 0.0039 0.0017; 0.1626 0.2503 0.0029; 0.0005 0.1624 0.2506; 0.1617 0.4052 0.2482; 0.9944 0.9998 0.5010; 0.1532 0.2534 0.5017; 0.9978 0.1616 0.7535; 0.1636 0.4138 0.7554; 0.0001 0.4942 0.9995; 0.1605 0.9234 0.2559; 0.0002 0.5013 0.5071; 0.1570 0.7541 0.5137; 0.9930 0.6692 0.7499; 0.1612 0.9231 0.7480; 0.3323 0.1744 0.2639; 0.5028 0.4114 0.2553; 0.5101 0.2501 0.4999; 0.3324 0.4958 0.0088; 0.5016 0.7489 0.9971; 0.5070 0.9227 0.2578; 0.5098 0.7527 0.5055; 0.5024 0.9143 0.7464; 0.8357 0.2447 0.0044; 0.6670 0.1623 0.2581; 0.6734 0.9968 0.5040; 0.8347 0.2411 0.5012; 0.6725 0.1572 0.7485; 0.6642 0.5033 0.0021; 0.8342 0.7519 0.9968; 0.8332 0.9234 0.2537; 0.6713 0.5055 0.5018; 0.8345 0.7512 0.5086; 0.6720 0.6765 0.7556; 0.8397 0.9167 0.7487", "Sc": "0.1619 0.7548 0.9809; 0.3302 0.0004 0.0091; 0.5037 0.2520 0.0018; 0.3329 0.9962 0.4817; 0.3289 0.1661 0.7342; 0.4993 0.4182 0.7435; 0.3342 0.6764 0.2423; 0.3274 0.4965 0.4822; 0.3354 0.6665 0.7399; 0.6729 0.9927 0.9956; 0.8331 0.4082 0.2518; 0.6667 0.6746 0.2418", "Ca": "0.0030 0.6696 0.2471", "Zr": "0.8348 0.4115 0.7410", "N": "0.9993 0.0030 0.1931; 0.1664 0.2427 0.1948; 0.9978 0.1629 0.4408; 0.1444 0.4102 0.4365; 0.9992 0.0029 0.6897; 0.1436 0.2565 0.6904; 0.9986 0.1690 0.9444; 0.1673 0.4146 0.9449; 0.0076 0.4785 0.1817; 0.1806 0.7770 0.1795; 0.9981 0.6649 0.4741; 0.1462 0.9105 0.4438; 0.0099 0.5051 0.6990; 0.1524 0.7589 0.7084; 0.9834 0.6543 0.9419; 0.1555 0.9335 0.9332; 0.3345 0.0080 0.2299; 0.5019 0.2466 0.2119; 0.3304 0.1863 0.4575; 0.5188 0.4134 0.4474; 0.3334 0.9858 0.6916; 0.5187 0.2423 0.6897; 0.3234 0.1742 0.9425; 0.4997 0.4280 0.9490; 0.3316 0.4841 0.2058; 0.5002 0.7708 0.1839; 0.3320 0.6841 0.4624; 0.5196 0.9109 0.4448; 0.3177 0.4894 0.6867; 0.5164 0.7550 0.6925; 0.3442 0.6565 0.9535; 0.4967 0.9060 0.9336; 0.6665 0.0044 0.2036; 0.8320 0.2323 0.1930; 0.6704 0.1619 0.4475; 0.8341 0.4131 0.4708; 0.6706 0.9953 0.6968; 0.8345 0.2317 0.6892; 0.6802 0.1684 0.9354; 0.8294 0.4117 0.9512; 0.6559 0.4945 0.1889; 0.8237 0.7741 0.1793; 0.6716 0.6674 0.4510; 0.8346 0.9156 0.4462; 0.6710 0.5176 0.6919; 0.8330 0.7543 0.6982; 0.6684 0.6677 0.9472; 0.8514 0.9114 0.9348"}}, "run_times": ["one phase's search with PET-MAD, and its r²SCAN+rVV10 relaxations in our DFT code, 2 runs (96 atoms): 153 to 402 s each on 8 vCPUs (Intel Xeon).", "r²SCAN+rVV10 relaxations and responses to fields and strains, for 1 phase, in our DFT code (96 atoms): 606 s on 16 vCPUs (AMD EPYC).", "the phases relaxed again in r²SCAN, in our DFT code, with steps from PET-MAD (96 atoms): 88 s on 8 vCPUs (Intel Xeon).", "r²SCAN relaxations and responses to fields and strains, for 1 phase, in our DFT code (96 atoms): 390 s on 16 vCPUs (AMD EPYC).", "the phases relaxed again in PBEsol, in our DFT code, with steps from PET-MAD (96 atoms): 36 s on 8 vCPUs (AMD EPYC).", "PBEsol relaxations and responses to fields and strains, for 1 phase, in our DFT code (96 atoms): 273 s on 16 vCPUs (AMD EPYC).", "the phases relaxed again in LDA, in our DFT code, with steps from PET-MAD (96 atoms): 67 s on 8 vCPUs (Intel Xeon).", "LDA relaxations and responses to fields and strains, for 1 phase, in our DFT code (96 atoms): 637 s on 16 vCPUs (Intel Xeon).", "HSE06 relaxations and responses to fields and strains, for 1 phase, in our DFT code (96 atoms): 5,882 s on 16 vCPUs (Intel Xeon)."]}